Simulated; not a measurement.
{"formula": "FePd2Se2", "space_group": "Ibam", "property": "dilute substitutional solute", "of": {"solute": "Mn"}, "method": {"name": "r²SCAN supercell, relaxed in a fixed cell and corrected for its strain", "program": "dft", "known_error": "In pure non-magnetic metals, plain r²SCAN missed 22 measured heats of solution by 0.13 eV on average and up to 0.5, 32 changes of volume by 0.6 Å³ and up to 3.8, with transition metals' the worst, and 18 bindings with a vacancy by 0.07 eV and up to 0.2, and all three heats at saturation were 0.3 to 0.7 eV too high; no compound was checked; no magnet was checked in this functional."}, "notes": ["One atom of Mn took the place of one of Pd or Fe or Se in an antiferromagnetic supercell of 60 atoms that repeats every 10.0 Å, and the atoms were relaxed in the fixed cell. Each of five unlike sites was calculated.", "The remaining notes are on the crystal's structure and ground state.", "r²SCAN can give a metal moments that are too large, or that the real one lacks, and can choose the wrong order."], "caution": "The crystal's structure or ground state is in some doubt; see the notes after the results.", "values": {"replaces": "Pd", "heat_of_solution_from_its_element_eV": -0.81, "chemical_potential_of_the_replaced_atom_for_that_heat_from_its_element_eV": -0.15, "heat_of_solution_at_saturation_eV": 0.44, "change_of_volume_Å3_per_solute_atom": 3.1, "solute_moment_μB": 4.0}, "structure": {"cell": {"a": 6.147, "b": 10.888, "c": 4.985}, "sites": [["Fe", "4a", 0, 0, 0.25], ["Pd", "8j", 0.1249, 0.3907, 0], ["Se", "8j", 0.2185, 0.1453, 0]], "relaxed_in": "r²SCAN", "starting_structure": "a calculated one from the Materials Project"}, "ground_state": {"method": "r²SCAN", "program": "dft", "energy_above_hull_meV_per_atom": 90, "magnetic_order": "antiferromagnetic"}, "notes_on_the_results": {"notes": ["Its heat of solution on Pd is −0.81 eV, counted from antiferromagnetic δ-Mn (space group Im-3m, lower in r²SCAN than its usual form), so dissolving it gives off heat. By these energies the host lies above a mixture of other phases, and so can't grow in equilibrium. The conditions that those would set stand in for its growth, with a chemical potential, counted from the element at 0 K, of −0.15 eV for Pd. The heat would be −0.80 eV on Pd, −0.56 eV on Fe, −0.05 eV on Se and 0.17 eV on Se. At saturation the heat on Pd is 0.44 eV, with chemical potentials, counted from the elements at 0 K, of −1.25 eV for Mn and −0.15 eV for Pd, in equilibrium with solid FeSe from the Materials Project, solid Pd₁₇Se₁₅ from the Materials Project, solid Fe₂Pd₇ (structure by analogy) and solid MnSe from the Materials Project. That heat depends on how stable solid Fe₂Pd₇ really is, for which only a predicted structure was used. The higher the heat at saturation, the less dissolves. The host lies 90 meV per atom above its competing phases of other formulas, and is taken as level with them for the chemical potentials, which is a convention: setting them by the host and some of those phases could move a heat by many times that much.", "With the Mn on Pd, relaxing moves the nearest atoms: 5 Se by 0.03 Å inwards on average; 3 Pd by 0.01 Å inwards on average; 2 Fe by 0.06 Å outwards on average. The Mn ends 0.07 Å off the site, and as nearest neighbours has 5 Se at 2.56 to 2.82 Å, 3 Pd at 2.76 to 2.97 Å and 2 Fe at 2.90 to 2.94 Å. By the cell's stress and the host's bulk modulus, each atom of Mn would swell the crystal by 3.1 Å³, or 19% of a mean atom's volume. The Mn has a moment of 4.03 μB. A real solute's may fluctuate or be screened, which this calculation can't show, and its size and heat depend on it. The cell has a net moment of 3.72 μB, along the solute's.", "On Pd the Mn would change the volume by +3.0 Å³, has a moment of 4.02 μB, and has 5 Se at 2.53 to 2.92 Å, 3 Pd at 2.75 to 3.00 Å and 2 Fe at 2.88 Å. On Fe it would change the volume by +1.9 Å³, has a moment of 3.28 μB, and has 2 Fe at 2.43 to 2.60 Å, 4 Se at 2.45 Å and 4 Pd at 2.86 to 2.91 Å. On Se it would change the volume by +0.3 Å³, has a moment of 4.20 μB, and has 5 Pd at 2.62 to 2.84 Å, 2 Fe at 2.68 Å and 2 Se at 2.96 to 3.02 Å. On Se it would change the volume by +1.0 Å³, has a moment of 4.23 μB, and has 5 Pd at 2.61 to 2.77 Å, 2 Fe at 2.72 to 2.77 Å and 2 Se at 3.07 to 3.13 Å.", "No site between the atoms was calculated. Each cell was relaxed again after the Mn had been pushed 0.3 Å off its place, so that no symmetry could hold it. That gained no more than 0.02 eV. A lower form may still have been missed. Zero-point motion and the entropy of vibrations are left out.", "The remaining notes are on the crystal's structure and ground state.", "In its magnetic order, a distortion strains the crystal by up to 0.5% and shifts atoms by up to 0.06 Å, which is averaged out in the structure that is given."]}, "run_times": {"this_property": ["Choice of a supercell: 2 s on 16 vCPUs (Intel Xeon).", "r²SCAN single point, 18 runs (spin-polarised): from 83 s (60 atoms, 18 k-points) to 33 min (60 atoms, 150 k-points) on 16 vCPUs, summing to 2.9 h.", "r²SCAN relaxation in a fixed cell, 15 runs (60 atoms, 18 k-points, spin-polarised): from 2.2 min (4 steps) to 13 min (5 steps) on 16 vCPUs, summing to 98 min.", "Together these used 73 vCPU-hours.", "Its runs, timed or not, include those on the perfect crystal, but not any shared ones behind its elements' energies and its competing phases."]}}